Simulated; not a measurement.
{"formula": "Li2B10H10", "space_group": "P6_422", "property": "electric field gradients and quadrupole couplings", "method": {"name": "r²SCAN", "program": "dft", "known_error": "In our tests on 74 crystals, 83 quadrupole couplings of various elements lay typically 10% from the measured ones, and within 25% four times in five, though small ones can be far off."}, "notes": ["The gradients are for atoms at rest. Vzz is the tensor's principal value of largest size. A coupling is the size of eQVzz/h, for the isotope's tabulated quadrupole moment Q (Stone, IAEA, INDC(NDS)-0833, 2021). A site's number counts its element's sites in the structure's order.", "Our tests had no ²H.", "The remaining notes are on the crystal's structure and ground state.", "The gap in r²SCAN is typically 20 to 30% too narrow, by our tests."], "caution": "Some of these results are doubtful; see the notes after them.", "values": {"sites": {"Li": {"Vzz_1e21_V_per_m2": -0.042, "asymmetry": 0.64, "isotope": "7Li", "quadrupole_coupling_size_MHz": 0.041, "highest_NQR_line_MHz": 0.022}, "B1": {"Vzz_1e21_V_per_m2": -0.43, "asymmetry": 0.98, "isotope": "11B", "quadrupole_coupling_size_MHz": 0.417, "highest_NQR_line_MHz": 0.24}, "B2": {"Vzz_1e21_V_per_m2": 1.17, "asymmetry": 0.18, "Vzz_axis": "at 89° to the line to its nearest atom, an H", "isotope": "11B", "quadrupole_coupling_size_MHz": 1.15, "highest_NQR_line_MHz": 0.576}, "B3": {"Vzz_1e21_V_per_m2": 1.14, "asymmetry": 0.32, "Vzz_axis": "at 90° to the line to its nearest atom, an H", "isotope": "11B", "quadrupole_coupling_size_MHz": 1.12, "highest_NQR_line_MHz": 0.57}, "H1": {"Vzz_1e21_V_per_m2": 1.92, "asymmetry": 0.13, "isotope": "2H", "quadrupole_coupling_size_MHz": 0.132, "highest_NQR_line_MHz": 0.104}, "H2": {"Vzz_1e21_V_per_m2": 1.93, "asymmetry": 0.06, "isotope": "2H", "quadrupole_coupling_size_MHz": 0.133, "highest_NQR_line_MHz": 0.102}, "H3": {"Vzz_1e21_V_per_m2": 1.96, "asymmetry": 0.1, "isotope": "2H", "quadrupole_coupling_size_MHz": 0.135, "highest_NQR_line_MHz": 0.105}}}, "structure": {"cell": {"a": 7.033, "c": 14.694}, "sites": [["Li", "6f", 0.5, 0, 0.2446], ["B", "6i", 0.3486, 0.6972, 0], ["B", "12k", 0.1215, 0.4902, 0.2517], ["B", "12k", 0.1245, 0.3925, 0.3668], ["H", "6i", 0.2504, 0.5008, 0], ["H", "12k", 0.0886, 0.2711, 0.6033], ["H", "12k", 0.1931, 0.4626, 0.1823]], "relaxed_in": "r²SCAN", "starting_structure": "a measured one, of the deuterated compound, from the Crystallography Open Database"}, "ground_state": {"method": "r²SCAN", "program": "dft", "energy_above_hull_meV_per_atom": 63, "magnetic_order": "none"}, "notes_on_the_results": {"notes": ["By Löwdin's projections, B1's p orbital along the axis of Vzz holds 0.98 electrons, and the two across it 0.81 each on average; B2's p orbital along the axis of Vzz holds 0.68 electrons, and the two across it 0.89 each on average; B3's p orbital along the axis of Vzz holds 0.67 electrons, and the two across it 0.89 each on average. These counts move charge from anions to cations, so they compare only between sites with like neighbours, and to about 0.03 electron. In our tests such counts followed large changes of a gradient, but not always those of about 10%.", "Where the asymmetry is near 1, Vzz's sign and axis say little."]}, "run_times": {"this_property": ["r²SCAN single point with electric field gradients (66 atoms, 81 k-points): 8 s on 16 vCPUs (AMD EPYC).", "r²SCAN single point (66 atoms, 81 k-points): 18 s on 16 vCPUs (AMD EPYC).", "Together these used 6.9 vCPU-minutes."]}}